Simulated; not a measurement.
{"material": "amorphous SiO₂/largely crystalline HfO₂ with an oxide layer of Sn", "family": "dipole layers between amorphous silica and largely crystalline hafnia", "design": {"dopant": "Sn", "codopant": null, "share": 50}, "added_cations_1e14_per_cm2": {"Sn": 7.26}, "method": "Learned potentials made this structure. NEP89 quenched the two films, and PET-MAD relaxed them, and then, with every mass set to 25 u, melted the middle of the stack at 5000 K, held it at 3200 K for 4.5 ps, cooled it to 1400 K in 9 ps and then to 100 K, and relaxed it. r²SCAN at 500 eV (PAW, Γ point, dipole correction) then relaxed it for up to 12 steps, towards 0.12 eV/Å. Atoms tagged 0 stayed where the potentials put them, and those tagged 2 moved as one body. The undoped stacks' and crystalline oxides' values were calculated beforehand in the DFT code, with the same PAW files. A threshold shift is the vacuum step of a blank, which is the same stack with a layer of HfO₂, less this stack's.", "check_against_measurements": "This method missed its check: for six elements, differences between mean shifts were 0.32 V off, where 0.25 was allowed and predicting no change gives 0.44. That supports a large change's direction, and not its size. The other quantities are unchecked. No measured shift was compared for Sn.", "limits": "There is no silicon channel, gate metal or fixed charge, and the layer was put at the interface by hand. The potentials have no explicit long-range electrostatics. PET-MAD's energies favour large dipoles more than r²SCAN's do, so it probably exaggerates differences between layers. The slab's free faces can set its gap. The melt's height is fixed by an assumed volume for each oxide, which the added thickness mostly repeats.", "note": "This is one small glass. Its step scatters from glass to glass by 0.6 to 1.2 V, depending on the layer, so only the mean of many is a prediction. A state's shares are as the DFT code divides it among the atoms, and another division would give other shares.", "zero_of_the_shifts": "The blank only adds HfO₂ to HfO₂, which should shift nothing, yet its vacuum step lies 0.26 ± 0.05 V from that of the stack with no layer, for an unknown cause. So the zero of these shifts is unsure by about that much, and those from the blank were mostly more negative than the measured ones. This layer's mean shift is negative from the blank and positive from the stack with no layer, so the calculation doesn't show which way it moves a threshold.", "threshold_shift_of_all_cells_V": {"mean": -0.005, "standard_error": 0.066, "cells": 121, "mean_from_the_stack_with_no_layer": 0.246}, "r2SCAN": {"vacuum_step_hafnia_less_silica_eV": -1.779, "slab_gap_eV": 2.35, "highest_filled_state_shares": {"O": 0.53, "Si": 0.01, "Hf": 0.01, "Sn": 0.45}, "lowest_empty_state_shares": {"O": 0.57, "Si": 0.02, "Hf": 0.06, "Sn": 0.36}, "threshold_shift_V": 0.259, "largest_force_left_eV_per_angstrom": 1.533, "dopants": {"Sn": {"effective_coordination_number": 4.62, "oxygen_bond_angstrom": 2.041, "share_of_its_oxygens_on_Si": 0.23, "share_of_its_oxygens_on_Hf": 0.58}}, "Si_O_Si_bridges": 45, "oxygens_on_one_Si": 6, "O_O_bonds": 1}, "structure_from_the_learned_potentials": {"cell_angstrom": [10.5, 10.5, 30.0], "elements": "O Si O Si O O O Si O O Si Si O O Si Si O Si O Si O O O O O O Si O O Si Si O Si O O O O O O O O O Si O Si Si Si Si O O O O O O O O Si Si O O O O Si Si O O Si O O O O Si O O Hf O Hf O O O O O O O Hf Hf O Hf O O O O O O O O O O O Hf O Hf O O O Hf Hf O Hf O Hf O O O O Hf O O O O O Hf Hf Hf O Hf O Hf O O O O O Hf Hf O Hf Hf Hf O Hf O Hf O O O O Sn O O O Sn Sn O O Sn O O O O Sn Sn O O Sn O O Sn", "tags": "100110101110011100010110001110011100100000011001011110001000101100111110121121111111111222122111222222212111222122212121222111112221211222211122111111111111111111111111", "positions_angstrom": [[6.959, 2.074, 12.198], [8.084, 5.656, 6.879], [2.458, 1.23, 8.075], [0.958, 1.704, 12.36], [4.105, 6.205, 10.228], [4.621, 7.228, 5.784], [2.617, 2.97, 10.07], [8.967, 0.831, 7.463], [3.813, 6.81, 12.795], [6.1, 8.492, 11.125], [3.075, 3.302, 11.566], [7.81, 8.662, 7.08], [7.625, 8.585, 8.714], [8.353, 6.524, 11.025], [3.08, 6.27, 11.515], [6.732, 9.337, 9.885], [8.011, 5.58, 8.507], [2.859, 3.557, 6.046], [8.404, 7.239, 6.552], [10.212, 4.393, 13.668], [5.014, 1.647, 7.522], [7.737, 9.381, 16.181], [0.158, 3.059, 12.795], [6.356, 9.006, 6.448], [0.539, 3.223, 8.244], [4.599, 8.04, 8.247], [6.088, 3.045, 11.258], [9.233, 4.385, 10.524], [6.342, 7.586, 13.796], [5.016, 5.669, 6.198], [3.93, 6.607, 8.674], [7.612, 0.026, 10.612], [1.244, 7.396, 9.513], [2.546, 4.777, 11.861], [9.648, 1.973, 6.514], [4.716, 5.544, 7.776], [0.752, 1.099, 10.809], [10.43, 6.488, 9.231], [6.643, 5.344, 6.114], [5.637, 10.237, 9.037], [2.336, 6.854, 8.431], [2.965, 3.714, 7.657], [6.07, 1.26, 8.669], [6.711, 4.516, 11.374], [5.933, 8.803, 12.755], [10.417, 3.417, 6.725], [4.815, 8.59, 6.718], [10.079, 9.95, 12.824], [9.85, 0.458, 8.758], [10.068, 9.422, 11.277], [9.078, 0.736, 12.752], [2.491, 2.159, 12.521], [1.81, 7.159, 11.011], [3.967, 4.629, 5.451], [7.546, 1.38, 8.021], [0.984, 8.976, 9.323], [7.606, 0.62, 12.136], [3.644, 0.997, 6.933], [3.87, 9.921, 6.503], [9.304, 4.615, 6.494], [4.63, 3.204, 11.853], [1.226, 3.705, 5.742], [9.069, 5.812, 9.708], [8.21, 5.006, 11.679], [8.76, 9.914, 6.675], [3.258, 1.998, 5.686], [0.171, 10.262, 9.993], [6.906, 10.048, 13.082], [5.979, 2.398, 9.798], [8.661, 4.697, 13.173], [0.896, 0.331, 13.287], [2.073, 2.758, 8.61], [9.238, 1.296, 15.992], [3.204, 9.018, 22.727], [9.995, 1.138, 20.218], [10.072, 4.783, 19.419], [1.451, 7.904, 23.013], [1.095, 6.563, 16.348], [9.736, 9.793, 19.653], [3.743, 0.238, 16.678], [1.523, 7.785, 20.815], [8.091, 6.352, 18.409], [8.406, 2.345, 20.915], [0.187, 7.24, 18.688], [3.183, 6.561, 20.314], [1.457, 3.805, 19.45], [6.146, 3.066, 18.68], [10.202, 10.491, 24.116], [8.451, 4.089, 24.542], [4.95, 4.088, 24.549], [6.37, 5.776, 16.194], [8.453, 1.283, 24.49], [1.454, 9.343, 24.539], [1.562, 5.316, 20.848], [4.862, 7.638, 20.901], [1.51, 2.504, 20.944], [10.201, 9.018, 22.726], [8.45, 9.34, 24.541], [4.951, 6.531, 24.492], [3.203, 5.238, 24.118], [10.199, 1.241, 22.531], [3.204, 10.488, 24.118], [1.448, 6.532, 24.484], [1.302, 0.178, 20.53], [1.448, 1.284, 24.488], [1.034, 9.13, 19.17], [10.305, 6.412, 20.474], [1.531, 1.925, 15.763], [6.702, 10.489, 24.118], [3.204, 3.769, 22.727], [8.45, 2.653, 23.016], [8.529, 7.448, 20.92], [6.698, 3.77, 22.728], [3.203, 1.242, 22.536], [4.952, 9.339, 24.545], [3.161, 1.034, 20.337], [6.696, 6.492, 22.536], [3.142, 4.966, 19.033], [6.699, 9.02, 22.726], [3.113, 9.672, 19.395], [10.201, 6.491, 22.531], [8.45, 7.904, 23.015], [6.7, 5.238, 24.12], [2.802, 5.63, 17.123], [4.818, 2.241, 20.97], [9.879, 5.775, 17.433], [0.137, 2.204, 18.64], [6.91, 4.79, 17.902], [1.454, 4.09, 24.541], [3.203, 6.492, 22.534], [4.955, 1.282, 24.494], [6.115, 1.774, 16.302], [8.453, 6.53, 24.485], [4.497, 9.188, 18.016], [6.602, 1.772, 20.111], [10.203, 3.767, 22.726], [4.952, 7.902, 23.017], [1.453, 2.653, 23.014], [10.202, 5.238, 24.115], [6.231, 8.549, 18.64], [6.72, 7.228, 20.01], [3.657, 6.097, 15.342], [4.951, 2.651, 23.018], [6.7, 1.244, 22.534], [10.246, 4.131, 15.233], [9.014, 6.892, 15.799], [0.465, 5.844, 13.455], [0.252, 7.35, 14.759], [5.024, 8.354, 16.101], [2.945, 2.268, 18.753], [1.139, 4.364, 17.425], [4.547, 2.081, 17.517], [10.385, 2.724, 16.674], [4.467, 9.315, 13.207], [2.021, 8.722, 14.81], [5.093, 4.572, 14.856], [5.858, 5.603, 19.414], [0.982, 9.691, 17.29], [9.773, 8.762, 13.822], [8.716, 4.039, 17.289], [1.918, 0.036, 15.842], [3.876, 7.9, 14.469], [3.297, 7.357, 18.274], [5.124, 0.602, 18.954], [7.032, 7.65, 15.746], [7.923, 0.898, 18.84], [4.18, 3.949, 16.687], [7.65, 0.673, 16.903]]}, "structure_after_r2SCAN": {"cell_angstrom": [10.5, 10.5, 30.0], "elements": "O Si O Si O O O Si O O Si Si O O Si Si O Si O Si O O O O O O Si O O Si Si O Si O O O O O O O O O Si O Si Si Si Si O O O O O O O O Si Si O O O O Si Si O O Si O O O O Si O O Hf O Hf O O O O O O O Hf Hf O Hf O O O O O O O O O O O Hf O Hf O O O Hf Hf O Hf O Hf O O O O Hf O O O O O Hf Hf Hf O Hf O Hf O O O O O Hf Hf O Hf Hf Hf O Hf O Hf O O O O Sn O O O Sn Sn O O Sn O O O O Sn Sn O O Sn O O Sn", "tags": "100110101110011100010110001110011100100000011001011110001000101100111110121121111111111222122111222222212111222122212121222111112221211222211122111111111111111111111111", "positions_angstrom": [[6.877, 2.084, 12.19], [8.084, 5.656, 6.879], [2.458, 1.23, 8.075], [0.844, 1.572, 12.4], [4.102, 6.165, 10.218], [4.621, 7.228, 5.784], [2.604, 2.746, 10.081], [8.967, 0.831, 7.463], [3.824, 6.321, 12.832], [5.998, 8.453, 11.091], [2.941, 3.2, 11.56], [7.81, 8.662, 7.08], [7.625, 8.585, 8.714], [8.301, 6.515, 11.008], [3.044, 6.131, 11.458], [6.688, 9.304, 9.883], [8.011, 5.58, 8.507], [2.859, 3.557, 6.046], [8.404, 7.239, 6.552], [9.936, 4.179, 13.617], [5.014, 1.647, 7.522], [7.336, 8.829, 16.523], [-0.083, 2.84, 12.805], [6.356, 9.006, 6.448], [0.539, 3.223, 8.244], [4.599, 8.04, 8.247], [5.991, 3.034, 11.237], [9.15, 4.371, 10.507], [6.398, 7.567, 13.685], [5.016, 5.669, 6.198], [3.93, 6.607, 8.674], [7.533, -0.008, 10.649], [1.253, 7.393, 9.524], [2.347, 4.677, 11.624], [9.648, 1.973, 6.514], [4.716, 5.544, 7.776], [0.692, 1.005, 10.86], [10.43, 6.488, 9.231], [6.643, 5.344, 6.114], [5.637, 10.237, 9.037], [2.336, 6.854, 8.431], [2.965, 3.714, 7.657], [6.07, 1.26, 8.669], [6.564, 4.525, 11.31], [5.748, 8.72, 12.722], [10.417, 3.417, 6.725], [4.815, 8.59, 6.718], [9.871, 9.801, 12.777], [9.85, 0.458, 8.758], [9.939, 9.355, 11.217], [8.834, 0.531, 12.849], [2.34, 2.131, 12.607], [1.858, 7.168, 11.025], [3.967, 4.629, 5.451], [7.546, 1.38, 8.021], [0.984, 8.976, 9.323], [7.394, 0.576, 12.168], [3.644, 0.997, 6.933], [3.87, 9.921, 6.503], [9.304, 4.615, 6.494], [4.504, 3.134, 11.809], [1.226, 3.705, 5.742], [9.063, 5.814, 9.706], [8.069, 4.993, 11.609], [8.76, 9.914, 6.675], [3.258, 1.998, 5.686], [0.12, 10.218, 9.984], [6.48, 10.102, 13.001], [5.947, 2.414, 9.769], [8.436, 4.585, 13.1], [0.721, 0.153, 13.28], [2.073, 2.758, 8.61], [8.884, 0.699, 15.961], [2.62, 8.42, 22.585], [9.383, 0.824, 19.983], [9.526, 4.314, 19.195], [0.868, 7.306, 22.87], [0.629, 6.21, 16.27], [9.572, 9.262, 19.816], [3.274, -0.143, 16.467], [1.004, 7.203, 20.637], [7.479, 5.904, 17.9], [7.845, 1.893, 20.755], [-0.394, 6.771, 18.511], [2.598, 5.969, 20.298], [0.954, 3.328, 19.241], [5.757, 2.484, 18.542], [9.619, 9.893, 23.973], [7.867, 3.49, 24.399], [4.366, 3.49, 24.406], [5.99, 5.324, 15.775], [7.87, 0.684, 24.348], [0.87, 8.744, 24.397], [0.977, 4.685, 20.729], [4.277, 6.994, 20.769], [0.891, 1.814, 20.7], [9.618, 8.42, 22.584], [7.867, 8.742, 24.399], [4.368, 5.933, 24.349], [2.62, 4.64, 23.975], [9.615, 0.643, 22.388], [2.62, 9.889, 23.976], [0.865, 5.934, 24.342], [0.425, -0.666, 20.216], [0.864, 0.686, 24.345], [0.83, 8.404, 18.785], [9.757, 5.897, 20.313], [1.094, 1.63, 15.658], [6.118, 9.891, 23.975], [2.621, 3.17, 22.584], [7.867, 2.055, 22.873], [7.981, 6.859, 20.713], [6.114, 3.171, 22.586], [2.62, 0.643, 22.393], [4.369, 8.741, 24.402], [2.553, 0.653, 20.245], [6.113, 5.894, 22.393], [2.639, 4.546, 18.887], [6.116, 8.422, 22.583], [2.676, 9.397, 19.261], [9.618, 5.892, 22.389], [7.867, 7.306, 22.873], [6.117, 4.639, 23.977], [2.261, 5.307, 17.021], [4.271, 1.522, 20.748], [9.317, 5.311, 17.186], [-0.346, 1.756, 18.426], [6.335, 4.225, 17.578], [0.871, 3.492, 24.399], [2.62, 5.894, 22.391], [4.372, 0.684, 24.351], [5.744, 1.372, 16.089], [7.87, 5.931, 24.343], [4.12, 8.765, 17.856], [6.109, 1.186, 19.943], [9.619, 3.168, 22.584], [4.368, 7.303, 22.874], [0.87, 2.054, 22.872], [9.619, 4.64, 23.972], [5.627, 7.925, 18.663], [6.126, 6.56, 19.96], [3.184, 5.746, 15.319], [4.367, 2.053, 22.876], [6.117, 0.645, 22.391], [9.814, 3.876, 15.174], [8.68, 6.531, 15.54], [0.29, 5.566, 13.432], [-0.063, 7.092, 14.659], [4.664, 7.929, 16.002], [2.546, 1.814, 18.625], [0.701, 3.942, 17.285], [4.163, 1.618, 17.324], [9.855, 2.335, 16.454], [4.227, 8.968, 13.146], [1.686, 8.352, 14.671], [4.546, 4.218, 14.649], [5.448, 4.946, 19.216], [0.556, 9.289, 17.048], [9.568, 8.574, 13.735], [8.183, 3.511, 17.076], [1.445, -0.276, 15.595], [3.532, 7.565, 14.368], [2.555, 7.067, 18.197], [4.989, 0.033, 18.477], [6.729, 7.224, 15.687], [7.671, 0.328, 18.786], [4.047, 3.58, 16.656], [7.182, 0.239, 16.791]]}, "run_times": ["melt and quench of 2 cells with the learned potential PET-MAD, 64 runs (168 atoms): 2,210 to 6,397 s each on 4 vCPUs (AMD EPYC, Intel Xeon).", "r²SCAN relaxation, 126 runs (168 atoms): 108 to 1,826 s each on 16 vCPUs (AMD EPYC, Intel Xeon).", "HSE06 single point, 4 runs (168 atoms): 455 to 894 s each on 16 vCPUs (AMD EPYC, Intel Xeon)."]}